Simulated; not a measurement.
{"formula": "TlBa2TaO6", "space_group": "I4/m", "property": "band gap", "method": {"name": "HSE06, without phonons or spin–orbit coupling, but for the values that name the coupling", "program": "dft", "known_error": "In our tests on 25 oxides of early transition metals to which it gave 2 to 4 eV, HSE06 missed the measured gap, mostly an edge of absorption, by 0.4 eV on average, and was usually too wide."}, "notes": ["The change that spin–orbit coupling makes to the gap is from HSE06 made self-consistent with it.", "Coordinates of k are in the reciprocal axes of the conventional cell."], "values": {"band_gap_eV": 3.78, "gap_type": "indirect", "valence_top_at": "zone-boundary point k = (0.5, 0, 0.5)", "conduction_bottom_at": "zone-boundary point k = (0.5, 0.5, 0)", "least_direct_gap_eV": 3.99, "least_direct_gap_at": "zone-boundary point k = (0.5, 0.5, 0)", "band_gap_with_spin_orbit_eV": 3.7, "least_direct_gap_with_spin_orbit_eV": 4.0}, "structure": {"cell": {"a": 5.938, "c": 8.478}, "sites": [["Tl", "2a", 0, 0, 0], ["Ba", "4d", 0, 0.5, 0.25], ["Ta", "2b", 0, 0, 0.5], ["O", "4e", 0, 0, 0.2657], ["O", "8h", 0.235, 0.2958, 0]], "relaxed_in": "r²SCAN", "starting_structure": "a calculated one from the Alexandria database"}, "ground_state": {"method": "r²SCAN", "program": "dft", "energy_above_hull_meV_per_atom": 0, "band_gap_eV": 2.78, "band_gap_with_spin_orbit_eV": 2.72, "magnetic_order": "none"}, "run_times": {"this_property": ["HSE06 single point with band energies, 2 runs (10 atoms): 22 s (4×4×4 k-mesh, bands at 3 k-points) and 22 s (3×3×3 k-mesh, bands at 2 k-points) on 16 vCPUs (Intel Xeon).", "HSE06+SOC single point with band energies (10 atoms, 3×3×3 k-mesh, bands at 2 k-points): 54 s on 16 vCPUs (Intel Xeon).", "Together these used 26 vCPU-minutes."]}}